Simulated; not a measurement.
{"formula": "TaPd6Cu3", "space_group": "P2_1/m", "property": "electric field gradients and quadrupole couplings", "method": {"name": "r²SCAN", "program": "our DFT code", "known_error": "In our tests on 74 crystals, 83 quadrupole couplings of various elements lay typically 10% from the measured ones, and within 25% four times in five, though small ones can be far off."}, "notes": ["The gradients are for atoms at rest. Vzz is the tensor's principal value of largest size. A coupling is the size of eQVzz/h, for the isotope's tabulated quadrupole moment Q (Stone, IAEA, INDC(NDS)-0833, 2021). A site's number counts its element's sites in the structure's order.", "Spin–orbit coupling is left out, which can move the gradients at and beside Ta. In our tests it moved some heavy elements' by next to nothing, and Bi's in Bi₂Se₃ by over half."], "caution": "Some of these results are doubtful; see the notes after them.", "values": {"sites": {"Ta": {"Vzz_1e21_V_per_m2": 3.32, "asymmetry": 0.47, "isotope": "181Ta", "quadrupole_coupling_size_MHz": 255, "highest_NQR_line_MHz": 53.3}, "Pd1": {"Vzz_1e21_V_per_m2": 5.83, "asymmetry": 0.99, "isotope": "105Pd", "quadrupole_coupling_size_MHz": 93.1, "highest_NQR_line_MHz": 24.7}, "Pd2": {"Vzz_1e21_V_per_m2": 7.97, "asymmetry": 0.2, "isotope": "105Pd", "quadrupole_coupling_size_MHz": 127, "highest_NQR_line_MHz": 37.8}, "Pd3": {"Vzz_1e21_V_per_m2": 2.93, "asymmetry": 0.17, "isotope": "105Pd", "quadrupole_coupling_size_MHz": 46.8, "highest_NQR_line_MHz": 14.0}, "Pd4": {"Vzz_1e21_V_per_m2": -4.97, "asymmetry": 0.85, "isotope": "105Pd", "quadrupole_coupling_size_MHz": 79.4, "highest_NQR_line_MHz": 21.5}, "Pd5": {"Vzz_1e21_V_per_m2": -7.11, "asymmetry": 0.51, "isotope": "105Pd", "quadrupole_coupling_size_MHz": 114, "highest_NQR_line_MHz": 32.5}, "Pd6": {"Vzz_1e21_V_per_m2": 8.39, "asymmetry": 0.11, "isotope": "105Pd", "quadrupole_coupling_size_MHz": 134, "highest_NQR_line_MHz": 40.1}, "Cu1": {"Vzz_1e21_V_per_m2": 0.73, "asymmetry": 0.63, "Vzz_axis": "at 49° to its shortest bond (to Pd)", "isotope": "63Cu", "quadrupole_coupling_size_MHz": 3.89, "highest_NQR_line_MHz": 2.07}, "Cu2": {"Vzz_1e21_V_per_m2": -0.34, "asymmetry": 0.83, "Vzz_axis": "towards a neighbouring Pd", "isotope": "63Cu", "quadrupole_coupling_size_MHz": 1.78, "highest_NQR_line_MHz": 0.99}, "Cu3": {"Vzz_1e21_V_per_m2": -0.51, "asymmetry": 0.78, "Vzz_axis": "along a", "isotope": "63Cu", "quadrupole_coupling_size_MHz": 2.71, "highest_NQR_line_MHz": 1.49}}}, "structure": {"cell": {"a": 8.078, "b": 4.018, "c": 8.825, "beta": 96.8}, "sites": [["Ta", "2e", 0.0656, 0.25, 0.3786], ["Pd", "2e", 0.1534, 0.25, 0.7007], ["Pd", "2e", 0.3724, 0.25, 0.3116], ["Pd", "2e", 0.5402, 0.25, 0.8989], ["Pd", "2e", 0.7466, 0.25, 0.4845], ["Pd", "2e", 0.8427, 0.25, 0.7894], ["Pd", "2e", 0.9402, 0.25, 0.0948], ["Cu", "2e", 0.2546, 0.25, 0.01], ["Cu", "2e", 0.4493, 0.25, 0.6046], ["Cu", "2e", 0.6508, 0.25, 0.1875]], "relaxed_in": "r²SCAN", "starting_structure": "a calculated one from the Alexandria database"}, "ground_state": {"method": "r²SCAN", "program": "our DFT code", "energy_above_hull_meV_per_atom": 41, "magnetic_order": "none"}, "notes_on_the_results": {"notes": ["At Cu2, a coarser mesh of k-points changes the gradient by 6%.", "By Löwdin's projections, Cu1's d orbitals hold 9.78 electrons, and dxy + dx²−y² − (dxz + dyz)/2 − dz² is −0.01, with z along the axis of Vzz; Cu2's d orbitals hold 9.78 electrons, and dxy + dx²−y² − (dxz + dyz)/2 − dz² is 0.00, with z along the axis of Vzz; Cu3's d orbitals hold 9.78 electrons, and dxy + dx²−y² − (dxz + dyz)/2 − dz² is 0.00, with z along the axis of Vzz. These counts move charge from anions to cations, so they compare only between sites with like neighbours, and to about 0.03 electron. A positive imbalance makes Vzz more positive, but uneven p orbitals, which aren't counted, often outweigh it.", "The gradient at Pd1, Pd2, Pd3, Pd4, Pd5 and Pd6 is what is left of large parts that cancel. In our repeats of gradients over 0.3 × 10²¹ V/m² that passed our other checks, our DFT code's and VASP's sizes differed by over a quarter at 3 of 36 sites of Pd and 12 of 55 of Pt.", "At Ta, Pd1, Pd2, Pd3, Pd4, Pd5 and Pd6, a coarser mesh of k-points may change the gradient by up to a quarter, or by 0.04 × 10²¹ V/m² where it is small.", "Where the asymmetry is near 1, Vzz's sign and axis say little."]}, "run_times": {"this_property": ["Our DFT code, r²SCAN single point with electric field gradients, 2 runs (20 atoms): 59 s (336 k-points) and 1.9 min (648 k-points) on 16 vCPUs (Intel Xeon).", "Our DFT code, r²SCAN single point (20 atoms, 336 k-points): 1.9 min on 16 vCPUs (Intel Xeon).", "Together these used 77 vCPU-minutes."]}}